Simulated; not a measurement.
{"formula": "PbS", "space_group": "I4/mmm", "property": "orbital make-up of the electronic states", "method": {"name": "r²SCAN+rVV10, with Löwdin's projections of the states", "program": "our DFT code", "known_error": "In our tests on 61 crystals, our DFT code and VASP agreed within 0.05 eV on a centre and 1 point on a share nine times in ten, but another choice of orbitals often changes a share by 10 to 60% of itself, and typically moves a centre by 0.1 eV, or by 0.3 for an early metal's d and 0.7 for a metal's p."}, "notes": ["Our DFT code projects the states on free atoms' orbitals, made orthogonal by Löwdin's method, and our own script averages over energy, so counts and shares are approximate.", "A shell's centre is the mean energy of the middle 80% of its filled states, over all its element's atoms, and its marks are the means around their 10% and 90% points. Its count includes its share of the bonds, so a formally empty shell has one too.", "Energies are from the valence-band top, and states are counted down to −17 eV. A shell may have gaps between its marks, so its centre is a mean and needn't be a level. Weight in a distant band can pull a mark far out, and the centre too.", "The shares of the highest filled and the lowest empty state are means over any states that are degenerate with them. Those within 0.3 eV can differ, since a flatter band nearby can outweigh that state.", "The rest of the states lies in shells that aren't named, such as most elements' outer s, or in no orbital, as between the atoms.", "These states are calculated without spin–orbit coupling, which would split Pb 6p.", "The remaining notes are on the crystal's structure and ground state.", "With spin–orbit coupling a gap in r²SCAN+rVV10 is usually too narrow, so it needn't be nearer the real one than the gap without."], "caution": "The crystal's structure or ground state is in some doubt; see the notes after the results.", "values": {"filled_shells": {"Pb 6s": {"electrons_per_atom": 1.9, "centre_eV": -7.18, "lower_mark_eV": -9.9, "upper_mark_eV": -1.5}, "Pb 6p": {"electrons_per_atom": 1.6, "centre_eV": null, "lower_mark_eV": null, "upper_mark_eV": -1.4}, "S 3p": {"electrons_per_atom": 4.7, "centre_eV": -2.26, "lower_mark_eV": -5.3, "upper_mark_eV": -0.8}}, "shares_within_0.3_eV_of_the_valence_band_top_percent": {"S 3p": 69, "Pb 6s": 21, "Pb 6p": 7, "the rest": 2}, "shares_within_0.3_eV_of_the_conduction_band_bottom_percent": {"Pb 6p": 79, "Pb 6s": 10, "S 3p": 5, "the rest": 7}, "shares_of_the_highest_filled_state_percent": {"S 3p": 70, "Pb 6s": 25, "Pb 6p": 3, "the rest": 1}, "shares_of_the_lowest_empty_state_percent": {"Pb 6p": 82, "Pb 6s": 9, "S 3p": 1, "the rest": 8}}, "structure": {"cell": {"a": 4.184, "c": 13.014}, "sites": [["Pb", "4e", 0, 0, 0.1404], ["S", "4e", 0, 0, 0.3455]], "relaxed_in": "r²SCAN+rVV10", "starting_structure": "a calculated one from the Alexandria database"}, "ground_state": {"method": "r²SCAN+rVV10", "program": "our DFT code", "energy_above_hull_meV_per_atom": 78, "magnetic_order": "none"}, "notes_on_the_results": {"notes": ["Part of Pb 6p lies far down, among the s bands, which pull its lower mark down to −12.5 eV, and can pull its centre too, which comes out at −3.96 eV, so neither is given as a value.", "The remaining notes are on the crystal's structure and ground state.", "The crystal lies 78 meV per atom above another structure of this formula, a measured one (COD 9013402) in space group Fm-3m.", "Spin–orbit coupling narrows the gap in r²SCAN+rVV10 little, if at all. In our tests on such compounds of Pb, Bi or Po, that gap was typically 20 to 30% narrower than HSE06's, which may itself be too wide."]}, "run_times": {"this_property": ["Our DFT code, r²SCAN+rVV10 single point with density of states (4 atoms, 8×8×8 k-mesh, 14×14×14 k-mesh for the density of states): 5 s on 16 vCPUs (AMD EPYC)."]}}